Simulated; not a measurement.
{"material": "amorphous Hf₅₈Si₄₂ oxynitride with 6% N", "family": "amorphous high-κ oxides", "design": {"base": "Hf", "second": "Si", "second_percent": 42, "third": null, "third_percent": 0, "fourth": null, "fourth_percent": 0, "nitrogen": 6}, "nominal_atomic_percent": {"Hf": 19.72, "N": 3.96, "O": 62.05, "Si": 14.28}, "method": "One cell of this glass, which learned potentials quenched from the melt and DFT then relaxed. One cell's values scatter about the glass's. Springs kept the hot anions from pairing. So fast a quench leaves more disorder than a real glass has, and the composition may really crystallise or unmix. VASP then calculated the cells in r²SCAN+rVV10 at one k-point, without spin. A cell counts as relaxed if no force is over 0.15 eV/Å. A learned potential proposes how the ions follow a strain or a field, and directions in which it slides are pinned. That can leave one cell's modulus a fifth too high. The moduli are Voigt's averages, an upper bound. Neighbours are counted within 1.32 times the cation's usual distance to its three nearest anions, and their means are over the cations. The mean bond length averages each kind of bond's median. The formation energy is from the elements' crystals and molecules, whose runs had their own cutoff and k-meshes, with no correction. The electrons' responses are plain r²SCAN's. The spectrum is of independent electrons on a finer mesh, with the empty bands raised by HSE06's shift. Tauc's line is fitted where α is 30,000 to 200,000 per cm, and no gap is given where it ends well below the cells' lowest transitions. The index is at 633 nm, from ε∞ in a finite field, with that spectrum's dispersion.", "check_against_measurements": {"summary": "Against measurements on dense films and bulk glasses of oxides and oxynitrides, this method's mean error, and its root-mean-square error in a change, were: density 1% low and 5% (45 cases); Young's modulus 18% low and 21% (29 cases); index 1% high and 3% (34 cases); dielectric constant κ 3% low and 37% (76 cases); Tauc gap 13% low and 23% (31 cases, and 1 with no value). Over amorphous materials of all sorts, they were 1% high and 2% for 50 bond lengths, and 1% high and 13% for 53 coordination numbers. No formation energy or thermal conductivity was compared.", "properties": {"density": {"bar": "met", "least_change_taken_as_resolved": "12%"}, "Young's modulus": {"bar": "missed, with an error in a change of 21% (23% among films), against a bar of 11% and 64% for predicting no change", "least_change_taken_as_resolved": "26%"}, "refractive index": {"bar": "missed, with an error in a change of 4.1% among films, against a bar of 3.5% and 19% for predicting no change", "least_change_taken_as_resolved": "7%"}, "dielectric constant κ": {"bar": "missed, with an error in a change of 37% (45% among films), against a bar of 15% and 90% for predicting no change", "least_change_taken_as_resolved": "57%"}, "Tauc gap": {"bar": "missed, with an error in a change of 23%, against a bar of 9% and 39% for predicting no change", "least_change_taken_as_resolved": "26%"}, "mean bond length": {"bar": "missed, with an error in a change of 2.7% among films, against a bar of 2% and 22% for predicting no change", "least_change_taken_as_resolved": "4%"}, "mean coordination number": {"bar": "missed, with an error in a change of 13% (15% among films), against a bar of 10% and 69% for predicting no change", "least_change_taken_as_resolved": "17%"}}}, "atoms_in_the_cell": {"Hf": 20, "N": 4, "O": 62, "Si": 14}, "density_g_per_cm3": 6.549, "youngs_modulus_gpa": 108.676, "mean_coordination": 5.088, "mean_bond_length_angstrom": 1.947, "formation_energy_ev_per_atom": -3.25, "static_dielectric_constant": 10.814, "refractive_index": 1.888, "tauc_gap_ev": 4.941, "bulk_modulus_gpa": 89.807, "shear_modulus_gpa": 41.853, "electronic_dielectric_constant": 3.476, "hse06_gap_between_levels_at_gamma_ev": 4.965, "failures": [], "structure_from_the_learned_potential": {"cubic_cell_side_angstrom": 10.848, "positions_angstrom": {"Hf": [[1.978, 0.8, 6.156], [5.745, 8.203, 10.156], [2.079, 3.507, 8.604], [9.902, 0.948, 1.558], [6.461, 0.602, 10.016], [8.302, 8.917, 8.157], [7.227, 3.343, 0.973], [7.962, 3.326, 6.845], [0.123, 4.013, 0.997], [0.762, 8.458, 6.1], [5.43, 4.44, 9.449], [9.892, 8.927, 2.68], [4.473, 10.26, 7.733], [7.078, 8.748, 4.995], [9.227, 0.28, 5.57], [9.351, 3.264, 4.004], [3.326, 5.302, 6.201], [8.001, 6.588, 0.699], [1.876, 10.304, 3.401], [5.545, 0.027, 2.164]], "N": [[1.181, 2.187, 1.423], [3.908, 1.386, 1.637], [1.771, 1.363, 4.161], [2.586, 9.578, 5.423]], "O": [[3.893, 10.048, 3.277], [1.643, 5.165, 1.079], [4.176, 4.884, 0.065], [10.195, 5.779, 8.072], [4.045, 1.011, 6.285], [9.414, 1.862, 10.525], [3.569, 6.716, 1.896], [8.398, 2.072, 5.274], [0.119, 0.339, 9.183], [5.555, 10.017, 0.365], [1.443, 4.817, 6.93], [4.681, 7.875, 4.07], [2.914, 6.042, 4.412], [2.275, 0.123, 10.734], [4.891, 0.88, 8.895], [8.836, 10.197, 1.558], [6.653, 4.853, 7.519], [5.097, 1.884, 3.993], [7.83, 7.828, 9.84], [6.218, 2.368, 6.561], [7.616, 4.338, 4.626], [0.392, 3.91, 9.688], [4.017, 3.575, 5.624], [9.51, 7.285, 1.774], [6.548, 9.965, 3.55], [6.251, 7.443, 1.033], [2.614, 6.718, 10.131], [9.844, 4.176, 5.945], [0.672, 8.741, 3.955], [6.9, 1.25, 1.186], [2.097, 7.482, 7.474], [10.083, 8.685, 7.434], [3.793, 4.444, 8.158], [8.722, 3.762, 8.667], [4.884, 6.506, 6.419], [0.41, 3.77, 3.292], [7.465, 6.99, 4.162], [5.376, 5.496, 3.576], [2.417, 10.617, 8.051], [9.807, 1.244, 3.572], [2.827, 2.56, 10.138], [0.479, 10.318, 1.932], [5.616, 3.468, 2.026], [7.689, 5.162, 2.237], [0.227, 10.614, 6.031], [3.896, 8.678, 9.06], [6.363, 2.686, 9.989], [1.45, 2.22, 7.365], [8.342, 10.746, 9.315], [3.05, 3.499, 3.024], [8.972, 9.393, 4.425], [5.571, 6.541, 8.933], [6.993, 4.989, 10.638], [5.236, 9.486, 5.887], [6.233, 9.591, 8.687], [7.797, 10.08, 6.497], [0.049, 6.645, 5.632], [7.243, 7.521, 6.973], [9.181, 1.542, 7.572], [1.297, 8.859, 9.595], [9.156, 3.091, 1.892], [9.587, 5.255, 10.758]], "Si": [[1.519, 10.446, 9.41], [10.784, 5.374, 6.58], [4.084, 9.231, 4.743], [7.0, 5.528, 3.681], [4.92, 2.241, 5.632], [2.454, 7.87, 9.01], [3.027, 5.858, 0.615], [4.395, 2.657, 2.672], [9.516, 1.048, 9.1], [6.145, 6.394, 7.388], [4.106, 6.49, 3.426], [2.613, 1.576, 0.551], [1.632, 2.657, 3.083], [9.842, 4.711, 9.236]]}}, "structure_relaxed_by_dft": {"cubic_cell_side_angstrom": 10.831, "positions_angstrom": {"Hf": [[1.976, 0.813, 6.148], [5.735, 8.199, 10.147], [2.071, 3.509, 8.591], [9.876, 0.931, 1.557], [6.439, 0.607, 9.992], [8.294, 8.918, 8.153], [7.233, 3.341, 0.952], [7.949, 3.325, 6.829], [0.101, 4.011, 1.011], [0.772, 8.455, 6.074], [5.425, 4.434, 9.425], [9.883, 8.892, 2.68], [4.461, 10.239, 7.714], [7.076, 8.726, 5.002], [9.218, 0.273, 5.565], [9.325, 3.253, 3.994], [3.3, 5.33, 6.212], [7.987, 6.586, 0.692], [1.882, 10.302, 3.378], [5.564, 0.04, 2.167]], "N": [[1.178, 2.178, 1.414], [3.906, 1.392, 1.633], [1.769, 1.372, 4.151], [2.596, 9.571, 5.417]], "O": [[3.908, 10.055, 3.273], [1.633, 5.15, 1.077], [4.172, 4.849, 0.075], [10.155, 5.777, 8.067], [4.04, 1.009, 6.272], [9.402, 1.882, 10.515], [3.561, 6.706, 1.89], [8.393, 2.065, 5.276], [0.114, 0.324, 9.212], [5.547, 10.007, 0.371], [1.418, 4.799, 6.923], [4.688, 7.871, 4.049], [2.899, 6.058, 4.414], [2.29, 0.103, 10.72], [4.859, 0.878, 8.881], [8.81, 10.151, 1.557], [6.657, 4.855, 7.501], [5.091, 1.904, 3.988], [7.816, 7.818, 9.832], [6.202, 2.378, 6.549], [7.586, 4.305, 4.612], [0.393, 3.908, 9.677], [3.976, 3.583, 5.628], [9.515, 7.245, 1.775], [6.544, 9.966, 3.569], [6.236, 7.433, 1.042], [2.619, 6.68, 10.106], [9.812, 4.176, 5.934], [0.684, 8.742, 3.949], [6.91, 1.255, 1.173], [2.117, 7.429, 7.443], [10.079, 8.698, 7.419], [3.779, 4.47, 8.147], [8.702, 3.74, 8.658], [4.884, 6.51, 6.395], [0.398, 3.765, 3.282], [7.456, 6.963, 4.169], [5.36, 5.476, 3.568], [2.405, 10.59, 8.032], [9.786, 1.226, 3.569], [2.826, 2.549, 10.108], [0.472, 10.291, 1.922], [5.624, 3.462, 2.011], [7.687, 5.153, 2.23], [0.243, 10.598, 6.003], [3.894, 8.657, 9.043], [6.361, 2.68, 9.957], [1.422, 2.207, 7.37], [8.33, 10.738, 9.314], [3.048, 3.517, 3.004], [8.963, 9.365, 4.424], [5.563, 6.537, 8.919], [6.975, 4.995, 10.615], [5.244, 9.467, 5.883], [6.224, 9.588, 8.677], [7.784, 10.068, 6.497], [0.035, 6.648, 5.623], [7.242, 7.52, 6.974], [9.189, 1.529, 7.558], [1.298, 8.82, 9.567], [9.137, 3.069, 1.896], [9.549, 5.23, 10.749]], "Si": [[1.52, 10.413, 9.4], [10.749, 5.376, 6.572], [4.093, 9.225, 4.733], [6.985, 5.507, 3.672], [4.897, 2.256, 5.624], [2.459, 7.832, 8.986], [3.024, 5.83, 0.618], [4.392, 2.669, 2.659], [9.507, 1.053, 9.094], [6.139, 6.393, 7.374], [4.098, 6.483, 3.42], [2.612, 1.569, 0.545], [1.635, 2.662, 3.07], [9.819, 4.695, 9.226]]}}, "run_times": ["melt and quench on the learned potential PET-MAD-S 1.6 (with VASP's single points, to correct its pressure), 6 runs (97 to 103 atoms): 8,288 to 8,745 s each on 4 vCPUs (AMD EPYC).", "r²SCAN+rVV10 relaxation in VASP, 6 runs (97 to 103 atoms): 255 to 642 s each on 16 vCPUs (AMD EPYC, Intel Xeon).", "r²SCAN response to a field in VASP, 4 runs (100 to 103 atoms): 965 to 2,135 s each on 16 vCPUs (AMD EPYC, Intel Xeon).", "r²SCAN+rVV10 force constants in VASP, 4 runs (100 to 103 atoms): 779 to 1,253 s each on 16 vCPUs (AMD EPYC).", "r²SCAN+rVV10 elastic constants in VASP, 6 runs (97 to 103 atoms): 756 to 2,100 s each on 16 vCPUs (AMD EPYC, Intel Xeon).", "HSE06 levels in VASP, 4 runs (100 to 103 atoms): 124 to 322 s each on 16 vCPUs (Intel Xeon).", "r²SCAN optical spectrum in VASP, 4 runs (100 to 103 atoms): 471 to 1,011 s each on 16 vCPUs (AMD EPYC, Intel Xeon)."]}